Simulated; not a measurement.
{"formula": "Ni3(PO4)2", "space_group": "P2_1/c", "property": "lattice thermal conductivity", "of": {"temperature_K": 600}, "method": {"name": "the phonons' Boltzmann equation with three-phonon, four-phonon and isotope scattering but none by spins, and wave-like tunnelling between branches, on forces from r²SCAN+U", "program": "The DFT code, phono3py 4.13 and FourPhonon 1.3, with our own scripts for the force constants", "known_error": "In our test of r²SCAN near 300 K on 44 crystals that are bonded in three dimensions, it lay typically 13% above single crystals' measured values and 50% above polycrystals', and one in ten was off by a factor of 2. None of those was a metal or a magnet, or held hydrogen."}, "notes": ["The conductivity is a mean over directions, for the perfect lattice as it is at 0 K, whether or not that survives to this temperature.", "The force constants were fitted to the forces in 70 randomly displaced supercells, with Born charges found by perturbation theory with PBEsol+U, on the crystal as relaxed in that, with a U of 6.2 eV on Ni.", "The strongest bonds set the cubic forces' share, which says little of a loosely held atom.", "The carriers' medians are weighted by the heat that each mode carries, and that of the free path needn't be the product of the other two. These medians follow whichever modes still carry the heat, so more scattering can raise them.", "Branches are counted from the lowest at each wavevector.", "The phonons' mesh has 189 wavevectors, and a listed mode's share of the heat is that of all its equivalent wavevectors together. The modes nearest Γ also stand for the longer waves that the mesh misses, so their shares, and those of the lowest frequencies, depend on the mesh.", "Tunnelling between branches is in the conductivity, and is left out of the shares of the heat and of the medians.", "The grains' walls are taken to scatter every phonon. The values by axis within one grain have the bulk crystal's tunnelling.", "An element's sites are numbered in the order in which the structure lists them.", "The heat capacity and the diffusivity too are the vibrations' alone.", "Wavevectors q are in the reciprocal axes of the conventional cell.", "The remaining notes are on the crystal's structure and ground state.", "In our tests on oxides of divalent Mn or Ni, the gap in r²SCAN with a U was mostly too narrow, by up to 1.8 eV.", "r²SCAN+U can choose the wrong magnetic order, or give one to a crystal that really has none."], "caution": "The crystal's structure or ground state is in some doubt; see the notes after the results.", "values": {"conductivity_W_per_m_K": 4.2, "conductivity_by_axis_W_per_m_K": {"a": 3.6, "b": 5.0, "c": 3.9}, "principal_conductivities_W_per_m_K": [3.0, 4.5, 5.0], "isotopically_pure_conductivity_W_per_m_K": 4.2, "conductivity_in_100_nm_grains_W_per_m_K": 3.3, "conductivity_by_axis_within_one_100_nm_grain_W_per_m_K": {"a": 2.8, "b": 3.9, "c": 3.1}, "frequency_below_which_heat_is_carried_in_100_nm_grains_cm-1": {"50%": 86, "90%": 189}, "percent_of_heat_by_the_lowest_three_branches_in_100_nm_grains": 65, "lattice_thermal_diffusivity_mm2_per_s": 1.2, "isochoric_heat_capacity_MJ_per_m3_K": 3.39, "heat_carriers": {"median_free_path_nm": 21, "median_speed_km_per_s": 3.5, "median_lifetime_ps": 5.0, "percent_of_heat_capacity_that_carries_half_the_heat": 0.6}, "frequency_below_which_heat_is_carried_cm-1": {"50%": 74, "90%": 161}, "percent_of_heat_by_frequency_cm-1": {"0 to 50": 22, "50 to 75": 31, "75 to 100": 16, "100 to 125": 13, "125 to 150": 6, "150 to 175": 3, "175 to 200": 2, "200 to 225": 2, "225 to 250": 1, "over 250": 4}, "percent_of_heat_by_branch": {"1": 25, "2": 28, "3": 20, "4": 7, "5": 5, "6": 2, "7 to 78": 13}, "modes_that_carry_the_most_heat": [{"branch": 3, "at": "q = (0, 1/9, 0)", "equivalent_wavevectors": 2, "frequency_cm-1": 57, "speed_km_per_s": 7.0, "lifetime_ps": 19, "percent_of_heat": 6.0}, {"branch": 2, "at": "q = (0, 1/9, 1/3)", "equivalent_wavevectors": 4, "frequency_cm-1": 52, "speed_km_per_s": 3.8, "lifetime_ps": 16, "percent_of_heat": 3.6}, {"branch": 2, "at": "q = (1/7, 0, 0)", "equivalent_wavevectors": 2, "frequency_cm-1": 30, "speed_km_per_s": 3.6, "lifetime_ps": 39, "percent_of_heat": 3.6}, {"branch": 3, "at": "q = (1/7, 0, 0)", "equivalent_wavevectors": 2, "frequency_cm-1": 52, "speed_km_per_s": 6.5, "lifetime_ps": 11, "percent_of_heat": 3.3}, {"branch": 2, "at": "q = (1/7, 1/9, 0)", "equivalent_wavevectors": 4, "frequency_cm-1": 46, "speed_km_per_s": 4.0, "lifetime_ps": 14, "percent_of_heat": 2.8}, {"branch": 1, "at": "q = (0, 0, 1/3)", "equivalent_wavevectors": 2, "frequency_cm-1": 42, "speed_km_per_s": 3.7, "lifetime_ps": 19, "percent_of_heat": 2.7}, {"branch": 3, "at": "q = (1/7, 1/9, 0)", "equivalent_wavevectors": 4, "frequency_cm-1": 74, "speed_km_per_s": 6.3, "lifetime_ps": 5.1, "percent_of_heat": 2.5}, {"branch": 3, "at": "q = (0, 0, 1/3)", "equivalent_wavevectors": 2, "frequency_cm-1": 70, "speed_km_per_s": 5.7, "lifetime_ps": 6.3, "percent_of_heat": 2.2}], "heat_capacity_weighted_anharmonic_linewidth_percent_of_frequency": 3.2, "cubic_forces_at_classical_thermal_displacements_percent_of_harmonic": 19, "four_phonon_percent_of_heat_carrying_phonons_scattering": 8, "tunnelling_percent_of_conductivity": 13}, "structure": {"cell": {"a": 5.833, "b": 4.705, "c": 10.119, "beta": 91.07}, "sites": [["Ni", "2a", 0, 0, 0], ["Ni", "4e", 0.2575, 0.0133, 0.7261], ["P", "4e", 0.249, 0.578, 0.9052], ["O", "4e", 0.0341, 0.7345, 0.838], ["O", "4e", 0.2325, 0.2452, 0.3986], ["O", "4e", 0.2437, 0.6922, 0.0478], ["O", "4e", 0.4489, 0.7003, 0.8269]], "relaxed_in": "r²SCAN+U (U = 2.4 eV on Ni)", "starting_structure": "a measured one from the Crystallography Open Database"}, "ground_state": {"method": "r²SCAN+U", "program": "dft", "energy_above_hull_meV_per_atom": 0, "magnetic_order": "ferrimagnetic", "kind_of_order_is_decided_in_this_method": false}, "notes_on_the_results": {"notes": ["The direction of the lowest principal value lies 39° from the normal to b and c.", "The forces are those of the ferrimagnetic state that was calculated, at 0 K. Its spins then have less symmetry than the crystal, so the fit averages the force constants over their domains, and misses the harmonic forces by 0.4%. Heat that the spins carry is left out, and so is their scattering of phonons. That scattering would lower the lattice's part, above all where the spins are disordered. In our test at 300 K, MnF₂, MnO and MnTe, and NiO and Fe₂O₃ with a U, came out at 0.7 to 1.4 times their measured conductivities, but Cr₂O₃ at 3.4 times.", "The conductivity would be 8% higher without four-phonon scattering, and unchanged in the relaxation-time approximation.", "Our own correction for the longest sound waves, which phono3py's mesh samples poorly, gives 15% of the conductivity.", "Tunnelling isn't calculated again for the mean values without four-phonon scattering, with one isotope of each element and in grains, but is held at 0.52 W/(m K).", "By the fitted force constants, the lowest optical mode at Γ is 112 cm⁻¹, moving the atoms mostly along a, with 50% of its kinetic energy on Ni (39% on Ni1 and 11% on Ni2), 33% on O (11% on O3) and 17% on P; and the lowest mode of the waves that double the cell, at q = (0, 0, 1/2), is 61 cm⁻¹, with 50% of its kinetic energy on Ni (35% on Ni2 and 16% on Ni1), 33% on O and 16% on P.", "A separate calculation of its harmonic spectrum, by frozen waves, found no imaginary mode at its own wavevectors.", "The remaining notes are on the crystal's structure and ground state.", "The magnetic order is undecided, since the lowest states are too close to rank with confidence.", "The gap depends on the order: in r²SCAN+U and on the same k-points, another state, with opposed spins and no net moment, has a gap that is 0.06 eV wider."]}, "run_times": {"this_property": ["Drawing of randomly displaced supercells: 2 s on 4 vCPUs (AMD EPYC).", "r²SCAN+U single point, 53 runs (spin-polarised): from 53 s (130 atoms, 2 k-points) to 4.5 min (130 atoms, 4 k-points) on 4 vCPUs, summing to 1.9 h.", "r²SCAN+U single point, 12 runs (spin-polarised): from 23 s (104 atoms, 3 k-points) to 80 s (78 atoms, 12 k-points) on 16 vCPUs, summing to 9.6 min.", "r²SCAN+U single point, 9 runs (spin-polarised): from 4 s (78 atoms, 2×2×2 k-mesh) to 5 s (130 atoms, 6 k-points) on one H100 GPU, summing to 36 s.", "PBEsol+U single point, 2 runs (26 atoms, spin-polarised): 33 s (36 k-points) and 59 s (144 k-points) on 4 vCPUs.", "PBEsol+U relaxation (26 atoms, 36 k-points, spin-polarised, 5 steps): 14 s on 16 vCPUs (AMD EPYC).", "PBEsol+U single point with band energies, 3 runs (26 atoms, 144 k-points, spin-polarised): from 85 s (bands at 15 k-points) to 5.2 min (bands at 94 k-points) on 4 vCPUs (Intel Xeon), summing to 9.3 min.", "PBEsol+U DFPT permittivity and Born charges with their ground state (26 atoms, 36 k-points, 144-point k-mesh for the field's response in a reduced basis, spin-polarised): 2.4 min on one H100 GPU.", "phono3py and FourPhonon, phonon Boltzmann transport with three-phonon scattering and randomly sampled four-phonon processes, after a fit of force constants to given forces (26 atoms, 189 three-phonon q-points): 6.0 min on 16 vCPUs (Intel Xeon).", "Together these used 12 vCPU-hours and 3.0 min of an H100."]}}